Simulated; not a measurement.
{"step": "Si–N + H₂O → Si–OH + H–N", "site": "one of the stack's own Si–N bonds", "place": "0.9 Å into the Si from interface 1, Si(001) under Si₄O₅N₂", "stack": "Si₄O₅N₂ on Si(001)", "series": ["the reactions of one bond (at Si116–N136, one of the stack's own Si–N bonds) in a stack of Si₄O₅N₂ on Si(001), by the reagent", "the step X–Y + H₂O → X–OH + H–Y (X and Y are the bond's own atoms), at the bonds of one interface in a stack of Si₄O₅N₂ on Si(001), at interface 1, Si(001) under Si₄O₅N₂"], "model": "The clean cell has 236 atoms and is 11.5 × 11.5 Å in the plane. It repeats 18 Å of Si and 11 Å of amorphous Si₄O₅N₂, with no vacuum. In the plane the Si has r²SCAN's lattice constant (a = 5.444 Å). The film is one small, fully bonded network of about 2.4 g/cm³, which stands in for the glass. The channel's atoms with one, two and three bonds to O or N number 4, 4 and 1 at interface 1, and 4, 5 and 3 at interface 2. The cell is one of 48 networks that were annealed by switching bonds under a model of springs, with six H atoms on chosen sorts of site. The learned potential PET-MAD relaxed the lowest, and r²SCAN chose among eight for a low energy, a clean gap, a small field in the channel and a usual density. The cell was aged until 47 anneals and pushes with PET-MAD proposed nothing that r²SCAN put 0.01 eV lower. r²SCAN then relaxed its atoms and its period. A real interface has many local structures, and this is only one.", "method": "Plane-wave PAW DFT in our DFT code, with waves that fade out about a cutoff of 510 eV and end at 561, the one k-point (¼, ¼, ¼) and 0.01 eV of Gaussian smearing. A model of springs sketched routes for this step, with its possible partners and the sides from which they meet. PET-MAD and another learned potential followed those, and proposed 2 routes. The meta-GGA r²SCAN took a single point at each one's top, and relaxed the ends of each, with all atoms free in a fixed lattice. It ran a climbing-image nudged elastic band of five inner images on 2 of them, and the one with about the lowest top is given, with a preference for the named bonds and for low ends. The screened hybrid HSE06 then relaxed that route's ends and band again. The values in the double range-separated hybrid HISS are single points on HSE06's structures. The values in r²SCAN+rVV10 and the GGA RPBE are single points on r²SCAN's structures. The periodic images of each stage's fitted dipole are removed by this study's own model of layered dielectrics. Every functional's start, top and end were solved with a search for lower electronic states. This is one step at one site of one model, and another mechanism can be lower. The energies have no vibrations, tunnelling or temperature.", "known_errors": "Against 10 measured activation energies of H₂'s reaction with dangling bonds and of the H's loss, with zero-point terms, HSE06 was 0.35 eV off on average (16% of their size). That missed our marks, but beat predicting no change between like cases. The others' mean misses were: HISS 0.36 eV (17%), r²SCAN 0.39 eV (18%). At the Si and Ge of a channel, its barriers counted from H₂ in the gas were on average 0.33 eV too low (21%), and its energies to free an H atom 0.48 eV too high (18%). Some of the measured barriers count from H₂ dissolved in the oxide, which could move that first error by 0.1 eV (6%) either way. Those are all in Si, SiGe, SiC or SiO₂, and no other material's, passivant's or step's energy was checked. In 162 cases drawn at random, a wider search from another seed found a top over 0.1 eV lower in r²SCAN for 11, by up to 1.05 eV (65% of its barrier). In 124 cases, VASP's r²SCAN barrier on the same structures differed by 0.01 eV on average (0.9%).", "notes": ["In HSE06 the step between the relaxed ends differs from its name, as Si115–O237 also forms.", "In r²SCAN the program warned that an end may lie above its minimum, which would make the barrier from it too low.", "The two paths differ in whether Si115–O237 changes, so some of the functionals' spread may come from that."], "conventions": "The reaction energy is the end's less the start's. Each is this route's own local minimum, with the reactants or the products side by side, and their lowest form can lie well under it. Atoms keep their numbers in the clean stack, but for added ones and the site's own H, which follow those, and z runs across the layers. Each near atom is given in one periodic image, so a bond may cross the cell's edge. An IAO charge is an atom's charge in our DFT code's intrinsic atomic orbitals.", "bonds_in_HSE06": {"broken": ["Si116–N136", "O237–H239"], "formed": ["Si115–O237", "Si116–O237", "N136–H239"]}, "barrier_eV": {"HSE06": 3.86, "HISS": 3.98, "r²SCAN": 3.72, "r²SCAN+rVV10": 3.66, "RPBE": 4.09}, "reverse_barrier_eV": {"HSE06": 2.37, "HISS": 2.54, "r²SCAN": 2.22, "r²SCAN+rVV10": 2.19, "RPBE": 2.14}, "reaction_energy_eV": {"HSE06": 1.49, "HISS": 1.43, "r²SCAN": 1.5, "r²SCAN+rVV10": 1.47, "RPBE": 1.95}, "eV over the neutral site alone and H₂O in the gas": {"start": {"HSE06": -0.22, "HISS": -0.25, "r²SCAN": -0.38, "r²SCAN+rVV10": -0.57, "RPBE": -0.01}, "top": {"HSE06": 3.64, "HISS": 3.73, "r²SCAN": 3.34, "r²SCAN+rVV10": 3.09, "RPBE": 4.09}, "end": {"HSE06": 1.28, "HISS": 1.19, "r²SCAN": 1.12, "r²SCAN+rVV10": 0.9, "RPBE": 1.94}}, "agreement_of_the_functionals": {"spread_of_the_barrier": "0.43 eV, or 11% of HSE06's barrier", "all_give_the_reaction_energy_one_sign": true}, "paths": {"HSE06": {"distance_along_it_angstrom": [0.0, 2.7, 6.66, 9.39, 12.07, 14.99, 18.49], "uncorrected_energy_eV": [0.0, 0.22, 2.04, 3.87, 2.72, 2.2, 1.49], "lengths_angstrom": {"Si115–O237": [6.76, 5.73, 3.74, 3.51, 3.22, 2.83, 2.18], "Si116–N136": [1.78, 1.78, 1.81, 3.05, 2.19, 3.45, 3.56], "Si116–O237": [7.41, 6.46, 4.23, 3.13, 2.67, 1.73, 1.7], "N136–H239": [6.47, 4.87, 2.2, 1.01, 1.03, 1.01, 1.01], "O237–H239": [0.96, 0.96, 0.97, 1.93, 3.5, 3.31, 3.44]}}, "r²SCAN": {"distance_along_it_angstrom": [0.0, 1.02, 3.02, 7.48, 10.09, 13.54, 17.4], "uncorrected_energy_eV": [0.0, 0.12, 0.13, 2.13, 3.73, 2.34, 1.5], "lengths_angstrom": {"Si116–N136": [1.79, 1.79, 1.79, 1.83, 3.06, 3.36, 3.57], "Si116–O237": [7.38, 6.91, 6.65, 4.13, 3.14, 1.76, 1.7], "N136–H239": [6.46, 6.57, 4.95, 2.06, 1.01, 1.01, 1.01], "O237–H239": [0.96, 0.96, 0.96, 0.98, 1.91, 3.33, 3.45]}}}, "hydrogen's_vibrations_in_r²SCAN": {"moving_atoms_with_all_others_held": ["H239"], "harmonic_modes_per_cm": {"start": [384, 1147, 3663], "top": [263, 1274, 3425], "end": [514, 1230, 3390]}, "note": "The top's unstable mode needs atoms that are held here, so it isn't among these, and the top's zero-point term keeps a mode too many.", "zero_point_energy_to_add_eV": {"barrier": {"H": -0.014, "D": -0.01}, "reverse_barrier": {"H": -0.011, "D": -0.008}, "reaction_energy": {"H": -0.004, "D": -0.003}}}, "rates": {"about": "Estimates as (kT/h) exp(−barrier/kT), with any zero-point term above, and with no entropy or tunnelling. They are for atoms that already lie as at that end, so the supply of a reactant isn't in them. A barrier under 0.15 eV has none, nor has a path with no top between its ends, or an end that is held or that lies over a dip. The isotope ratio is from the harmonic partition functions of the modes above. An error of 0.1 eV is a factor of 18 at 125 °C, and of 6 at 400 °C.", "forward at 125 °C": {"log10_per_second": {"HSE06": -35.8, "HISS": -37.3, "r²SCAN": -34.0, "r²SCAN+rVV10": -33.2, "RPBE": -38.7}, "spread_in_decades": 5.5, "rate_over_that_with_D_for_every_moving_H": 1.1}, "forward at 400 °C": {"log10_per_second": {"HSE06": -15.6, "HISS": -16.5, "r²SCAN": -14.6, "r²SCAN+rVV10": -14.2, "RPBE": -17.4}, "spread_in_decades": 3.2, "rate_over_that_with_D_for_every_moving_H": 1.1}, "reverse at 125 °C": {"log10_per_second": {"HSE06": -16.9, "HISS": -19.1, "r²SCAN": -15.0, "r²SCAN+rVV10": -14.7, "RPBE": -14.0}, "spread_in_decades": 5.1, "rate_over_that_with_D_for_every_moving_H": 1.0}, "reverse at 400 °C": {"log10_per_second": {"HSE06": -4.5, "HISS": -5.8, "r²SCAN": -3.4, "r²SCAN+rVV10": -3.2, "RPBE": -2.8}, "spread_in_decades": 3.0, "rate_over_that_with_D_for_every_moving_H": 1.0}}, "electrons_in_HSE06": {"gap of Si, eV": 1.13, "start": {"iao_charges": {"O237": -0.81, "H238": 0.4, "H239": 0.4, "Si116": 0.85, "N136": -1.11}}, "top": {"iao_charges": {"O237": -0.8, "H238": 0.37, "H239": 0.31, "Si116": 0.79, "N136": -1.01}, "localised orbitals over the valence edge of Si": [{"eV": 1.01, "spin": "both", "filling": 0.0, "largest_shares": {"Si116": 0.37}}]}, "end": {"iao_charges": {"O237": -0.79, "H238": 0.36, "H239": 0.31, "Si116": 0.91, "N136": -1.02}}}, "ends_in_HSE06": {"start": [{"atom": "O237", "bonds_angstrom": {"H238": 0.96, "H239": 0.961}, "bond_angles_degrees": [105.9]}, {"atom": "H238", "bonds_angstrom": {"O237": 0.96}}, {"atom": "H239", "bonds_angstrom": {"O237": 0.961}}, {"atom": "Si116", "bonds_angstrom": {"N131": 1.75, "N136": 1.782, "Si101": 2.322, "Si107": 2.333}, "bond_angles_degrees": [88.6, 106.1, 109.3, 113.6, 113.7, 122.8]}, {"atom": "N136", "bonds_angstrom": {"Si178": 1.691, "Si115": 1.717, "Si116": 1.782}, "bond_angles_degrees": [88.9, 134.6, 135.8]}], "end": [{"atom": "O237", "bonds_angstrom": {"H238": 0.97, "Si116": 1.696, "Si115": 2.184}, "bond_angles_degrees": [92.1, 105.9, 158.1]}, {"atom": "H238", "bonds_angstrom": {"O237": 0.97}}, {"atom": "H239", "bonds_angstrom": {"N136": 1.012}}, {"atom": "Si116", "bonds_angstrom": {"O237": 1.696, "N131": 1.713, "Si101": 2.315, "Si107": 2.338}, "bond_angles_degrees": [92.8, 92.9, 97.4, 118.2, 118.3, 121.8]}, {"atom": "N136", "bonds_angstrom": {"H239": 1.012, "Si178": 1.693, "Si115": 1.693}, "bond_angles_degrees": [108.1, 115.1, 136.8]}]}, "near_atoms_in_HSE06_angstrom": {"start": {"H239": [-3.3, 0.84, 3.94], "N136": [0.84, 0.8, -1.03], "H238": [-3.7, -0.21, 2.9], "O237": [-3.31, -0.1, 3.77], "Si178": [1.24, 1.38, 0.5], "Si115": [0.61, -0.77, -1.7], "N128": [0.03, 1.31, 1.68], "O199": [-0.16, -1.87, -0.68], "O205": [-2.42, -0.69, -0.11], "Si182": [-1.56, -2.04, 0.16], "O188": [-1.04, -2.33, 1.65], "N131": [1.3, 3.01, -0.04], "O231": [2.67, 0.83, 1.02], "Si106": [-1.12, -0.77, -3.17], "Si116": [1.03, 2.45, -1.68], "O202": [1.7, -2.15, 2.46], "H150": [-2.31, 2.24, 2.48], "O227": [0.21, -0.48, 3.77], "O213": [1.79, -3.52, 0.09], "Si100": [2.83, -1.01, -2.62], "Si107": [-0.92, 2.91, -2.87], "Si165": [0.93, 4.31, 0.97], "Si98": [-0.94, 1.14, -4.41], "O196": [-0.37, 2.05, 4.11], "Si101": [2.97, 2.73, -2.92], "Si92": [2.88, 0.81, -4.2], "Si89": [1.03, 0.98, -5.61], "N132": [-4.96, -2.08, 2.11], "Si161": [-1.24, 3.17, 4.88], "H146": [-1.44, -0.21, 5.85], "O190": [-2.83, 2.76, 4.93], "Si147": [-4.57, -2.98, 3.64], "O186": [-4.49, -2.6, 5.22], "Si170": [-3.75, 2.87, 6.27], "O217": [-3.85, 1.39, 6.95]}, "top, those over 0.1 Å from the start": {"H239": [0.0, 0.0, 0.0], "N136": [0.9, 0.08, -0.45], "H238": [-1.58, 0.56, 0.08], "O237": [-1.25, 1.46, -0.17], "Si178": [1.39, 1.33, 0.59], "Si115": [0.67, -1.06, -1.68], "N128": [0.23, 1.47, 1.79], "O199": [-0.3, -2.25, -0.91], "O205": [-2.36, -0.78, -0.16], "Si182": [-1.6, -2.22, 0.07], "O188": [-1.03, -2.41, 1.55], "N131": [1.37, 2.91, -0.11], "O231": [2.9, 0.96, 1.04], "Si116": [1.07, 2.82, -1.76], "H150": [-2.2, 1.97, 2.38], "Si107": [-1.05, 2.93, -2.74], "O196": [-0.35, 1.98, 4.23]}, "end, those over 0.1 Å from the start": {"H239": [0.48, -0.91, 0.77], "N136": [0.72, -0.32, -0.01], "H238": [0.99, 0.85, -2.97], "O237": [1.06, 1.02, -2.02], "Si178": [1.2, 1.18, 0.59], "Si115": [0.57, -1.05, -1.53], "N128": [0.07, 1.43, 1.83], "O199": [-0.41, -2.4, -0.96], "O205": [-2.42, -0.8, -0.18], "Si182": [-1.66, -2.22, 0.05], "O188": [-1.08, -2.37, 1.56], "N131": [1.15, 2.75, -0.13], "O231": [2.74, 0.98, 1.05], "Si116": [1.11, 2.71, -1.84], "O202": [1.64, -2.25, 2.45], "O213": [1.71, -3.66, 0.1], "Si165": [0.96, 4.15, 0.88], "O196": [-0.39, 2.0, 4.26], "Si101": [3.11, 2.88, -2.99], "Si92": [2.97, 0.86, -4.21], "N132": [-5.04, -2.17, 2.11]}}, "other_routes_in_r²SCAN": ["Its top lies 0.14 eV under the given one's, and in it Si149–O237 also breaks, Si178–O237 also forms and N136–H239 doesn't change as named."], "run_times": ["r²SCAN relaxation in our DFT code (236 atoms): 60 s on 16 vCPUs (AMD EPYC).", "r²SCAN single point with a search for lower states in our DFT code, 4 runs (236 to 239 atoms): 93 to 357 s each on 16 vCPUs (AMD EPYC, Intel Xeon, Intel Xeon 6975P-C).", "sketches of the reaction's routes from a model of springs: 5 s on 2 vCPUs (AMD EPYC).", "searches for saddles and their ends with a learned potential, and not DFT (239 atoms): 60 s on one shared H100.", "r²SCAN single point in our DFT code, 2 runs (239 atoms): 44 to 158 s each on 16 vCPUs (Intel Xeon).", "r²SCAN relaxation of a reaction's end in our DFT code, 4 runs (239 atoms): 85 to 496 s each on 16 vCPUs (AMD EPYC, AMD EPYC 9755, Intel Xeon).", "search of the reaction's routes with the learned potential PET-MAD (239 atoms): 1,254 s on 16 vCPUs (AMD EPYC).", "r²SCAN elastic band in our DFT code, 2 runs (239 atoms): 1,243 to 3,014 s each on 16 vCPUs (Intel Xeon).", "HSE06 relaxation in our DFT code (236 atoms): 245 s on 16 vCPUs (AMD EPYC).", "HSE06 single point with a search for lower states in our DFT code (236 atoms): 29 s on one H200.", "HSE06 relaxation of a reaction's end in our DFT code, 2 runs (239 atoms): 264 to 486 s each on 16 vCPUs (AMD EPYC, AMD EPYC 9755).", "HSE06 elastic band in our DFT code (239 atoms): 4,582 s on 32 vCPUs (AMD EPYC 9755).", "HSE06 single point with a search for lower states in our DFT code, 3 runs (239 atoms): 426 to 512 s each on 32 vCPUs (AMD EPYC).", "HISS single point with a search for lower states in our DFT code, 3 runs (239 atoms): 434 to 489 s each on 32 vCPUs (AMD EPYC).", "HISS single point with a search for lower states in our DFT code (236 atoms): 48 s on one H200.", "RPBE single point with a search for lower states in our DFT code, 4 runs (236 to 239 atoms): 75 to 261 s each on 16 vCPUs (AMD EPYC, Intel Xeon).", "r²SCAN+rVV10 single point with a search for lower states in our DFT code, 4 runs (236 to 239 atoms): 118 to 316 s each on 16 vCPUs (Intel Xeon).", "r²SCAN displacements of hydrogen in our DFT code, 3 runs (239 atoms): 159 to 213 s each on 16 vCPUs (AMD EPYC, Intel Xeon)."]}